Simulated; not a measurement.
{"formula": "Sr2ZnMoO6", "space_group": "Fm-3m", "property": "orbital make-up of the electronic states", "method": {"name": "r²SCAN, with Löwdin's projections of the states", "program": "our DFT code", "known_error": "In our tests on 61 crystals, our DFT code and VASP agreed within 0.05 eV on a centre and 1 point on a share nine times in ten, but another choice of orbitals often changes a share by 10 to 60% of itself, and typically moves a centre by 0.1 eV, or by 0.3 for an early metal's d and 0.7 for a metal's p."}, "notes": ["Our DFT code projects the states on free atoms' orbitals, made orthogonal by Löwdin's method, and our own script averages over energy, so counts and shares are approximate.", "A shell's centre is the mean energy of the middle 80% of its filled states, over all its element's atoms, and its marks are the means around their 10% and 90% points. Its count includes its share of the bonds, so a formally empty shell has one too.", "What a shell has below the lowest energy that is counted, as in the 2s bands of N, O and F, is left out, so its count can be short.", "In our tests against measurement (in arXiv:1505.05245 and arXiv:2007.11150), r²SCAN put the d states of Zn and Cd 1.6 to 3.2 eV too high.", "Energies are from the valence-band top, and states are counted down to −12 eV, or −17 for Zn 3d. A shell may have gaps between its marks, so its centre is a mean and needn't be a level. Weight in a distant band can pull a mark far out, and the centre too.", "The shares of the highest filled and the lowest empty state are means over any states that are degenerate with them. Those within 0.3 eV can differ, since a flatter band nearby can outweigh that state.", "The rest of the states lies in shells that aren't named, such as most elements' outer s, or in no orbital, as between the atoms. Most metals' empty p shells aren't projected on, so their neighbours' counts and shares take in part of that weight.", "The empty d shell of Sr is projected on for the shares, and not for the counts.", "The d shell of Sr is wide enough to take in part of the neighbours' states, so its weight in the filled states can be too high.", "The remaining notes are on the crystal's structure and ground state.", "A real form can lie above another if it is made at high pressure or temperature. DFT can also misrank two forms, as r²SCAN puts rutile above anatase, and hcp Co above bcc.", "The gap in r²SCAN is typically 20 to 30% too narrow, by our tests."], "values": {"filled_shells": {"Zn 3d": {"electrons_per_atom": 9.9, "centre_eV": -4.09, "lower_mark_eV": -5.4, "upper_mark_eV": -1.5}, "Mo 4d": {"electrons_per_atom": 3.4, "centre_eV": -4.6, "lower_mark_eV": -5.8, "upper_mark_eV": -3.1}, "O 2p": {"electrons_per_atom": 5.1, "centre_eV": -2.41, "lower_mark_eV": -5.2, "upper_mark_eV": -0.6}}, "shares_within_0.3_eV_of_the_valence_band_top_percent": {"O 2p": 79, "Zn 3d": 17, "the rest": 3}, "shares_within_0.3_eV_of_the_conduction_band_bottom_percent": {"Mo 4d": 61, "O 2p": 26, "Sr 4d": 7, "Zn 3d": 1, "the rest": 6}, "shares_of_the_highest_filled_state_percent": {"O 2p": 78, "Zn 3d": 19, "the rest": 2}, "shares_of_the_lowest_empty_state_percent": {"Mo 4d": 65, "O 2p": 19, "Sr 4d": 11, "Zn 3d": 1, "the rest": 5}}, "structure": {"cell": {"a": 7.927}, "sites": [["Sr", "8c", 0.25, 0.25, 0.25], ["Zn", "4a", 0, 0, 0], ["Mo", "4b", 0.5, 0.5, 0.5], ["O", "24e", 0.2594, 0, 0]], "relaxed_in": "r²SCAN", "starting_structure": "a calculated one from the Materials Project"}, "ground_state": {"method": "r²SCAN", "program": "our DFT code", "energy_above_hull_meV_per_atom": 13, "magnetic_order": "none"}, "notes_on_the_results": {"notes": ["The remaining notes are on the crystal's structure and ground state.", "Another structure of this formula, a measured one (COD 1563082) in space group I4/m, lies 11 meV per atom below the crystal."]}, "run_times": {"this_property": ["Our DFT code, r²SCAN single point with density of states, 2 runs (10 atoms, 6×6×6 k-mesh, 12×12×12 k-mesh for the density of states): 12 s each on 4 vCPUs (AMD EPYC).", "Of these, the runs added for the analysis of the shells (methods run: r²SCAN) used 48 vCPU-seconds.", "Of these, the runs added for the analysis of the band edges (methods run: r²SCAN) used 48 vCPU-seconds.", "A calculation may also rest on runs that weren't added for it."]}}